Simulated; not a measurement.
{"formula": "BaCdBi2", "space_group": "I4/mmm", "property": "electric field gradients and quadrupole couplings", "method": {"name": "r²SCAN+rVV10", "program": "dft", "known_error": "In our tests on 74 crystals, 83 quadrupole couplings of various elements lay typically 10% from the measured ones, and within 25% four times in five, though small ones can be far off."}, "notes": ["The gradients are for atoms at rest. Vzz is the tensor's principal value of largest size. A coupling is the size of eQVzz/h, for the isotope's tabulated quadrupole moment Q (Stone, IAEA, INDC(NDS)-0833, 2021, and for Bi arXiv:2503.19488). A site's number counts its element's sites in the structure's order. The gradients are calculated with harder PAW data than usual, which can change the gradients at elements other than Bi by about a tenth.", "Spin–orbit coupling is left out, which can move the gradients at and beside Bi. In our tests it moved some heavy elements' by next to nothing, and Bi's in Bi₂Se₃ by over half."], "caution": "Some of these results are doubtful; see the notes after them.", "structure": {"cell": {"a": 4.692, "c": 24.3}, "sites": [["Ba", "4e", 0, 0, 0.115], ["Cd", "4d", 0, 0.5, 0.25], ["Bi", "4c", 0, 0.5, 0], ["Bi", "4e", 0, 0, 0.3282]], "relaxed_in": "r²SCAN+rVV10", "starting_structure": "a calculated one from the Materials Project"}, "values": {"sites": {"Ba": {"Vzz_1e21_V_per_m2": 1.21, "asymmetry": 0.0, "isotope": "137Ba", "quadrupole_coupling_size_MHz": 6.93, "highest_NQR_line_MHz": 3.46}, "Cd": {"Vzz_1e21_V_per_m2": -2.75, "asymmetry": 0.0}, "Bi1": {"Vzz_1e21_V_per_m2": -117, "asymmetry": 0.28, "Vzz_axis": "along c", "isotope": "209Bi", "quadrupole_coupling_size_MHz": 1192, "highest_NQR_line_MHz": 197}, "Bi2": {"Vzz_1e21_V_per_m2": 22.8, "asymmetry": 0.0, "Vzz_axis": "along c", "isotope": "209Bi", "quadrupole_coupling_size_MHz": 233, "highest_NQR_line_MHz": 38.8}}}, "ground_state": {"method": "r²SCAN+rVV10", "program": "dft", "energy_above_hull_meV_per_atom": 0, "magnetic_order": "none"}, "notes_on_the_results": {"notes": ["By Löwdin's projections, Bi1's p orbital along the axis of Vzz holds 1.45 electrons, and the two across it 0.95 each on average; Bi2's p orbital along the axis of Vzz holds 1.37 electrons, and the two across it 1.39 each on average. These counts move charge from anions to cations, so they compare only between sites with like neighbours, and to about 0.03 electron. In our tests such counts followed large changes of a gradient, but not always those of about 10%.", "At Ba and Cd, a coarser mesh of k-points may change the gradient by up to a quarter, or by 0.04 × 10²¹ V/m² where it is small.", "The remaining notes are on the crystal's structure and ground state.", "The ground state's bands, in r²SCAN+rVV10, touch or overlap only slightly, and that functional can close a real gap.", "Spin–orbit coupling takes the ground state's density of states at the Fermi level from 0.16 to 0.12 per eV per atom."]}, "run_times": {"this_property": ["r²SCAN+rVV10 single point with electric field gradients, 2 runs (8 atoms, 800 eV cutoff): 38 s (800 k-points) and 51 s (1,600 k-points) on 16 vCPUs (AMD EPYC).", "r²SCAN+rVV10 single point (8 atoms, 324 k-points): 38 s on 4 vCPUs (AMD EPYC).", "Together these used 26 vCPU-minutes."]}}